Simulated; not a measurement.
{"formula": "Na2Sc2UTe6", "space_group": "C2/m", "property": "a calculation that gave no result", "of": {"calculation": "a calculation of field gradients", "settings": {"element": "Na", "spin_orbit": false}}, "method": {"name": "a calculation of field gradients, for the crystal as relaxed in r²SCAN+rVV10", "program": "dft"}, "notes": ["The remaining notes are on the crystal's structure and ground state.", "A partly filled 5f shell has several states in r²SCAN, and a calculation can end in one that is up to 0.1 eV per atom above the lowest, with another gap and another ranking of the magnetic orders.", "The ground state's moments on uranium are the spins alone, without the orbital moments that spin–orbit coupling brings. The real moments on uranium, and their order, may be quite different, or they may vanish.", "With moments on an open 5f shell, the gap in r²SCAN+rVV10 was typically one to two thirds of HSE06's in our tests, both without spin–orbit coupling, which may narrow them.", "With spin–orbit coupling a gap in r²SCAN+rVV10 is usually too narrow, so it needn't be nearer the real one than the gap without.", "r²SCAN+rVV10 can choose the wrong magnetic order, or give one to a crystal that really has none."], "caution": "The crystal's structure or ground state is in some doubt; see the notes after the results.", "structure": {"cell": {"a": 7.318, "b": 12.738, "c": 7.836, "beta": 107.76}, "sites": [["Na", "4g", 0, 0.1617, 0], ["Sc", "4h", 0, 0.3313, 0.5], ["U", "2c", 0, 0, 0.5], ["Te", "4i", 0.2728, 0, 0.2723], ["Te", "8j", 0.2491, 0.1711, 0.7299]], "relaxed_in": "r²SCAN+rVV10", "starting_structure": "a calculated one from the Alexandria database"}, "ground_state": {"method": "r²SCAN+rVV10", "program": "dft", "energy_above_hull_meV_per_atom": 41, "magnetic_order": "antiferromagnetic"}, "notes_on_the_results": {"notes": ["The electrons settled in another state when they were calculated again.", "The remaining notes are on the crystal's structure and ground state.", "The ground state's band edges weren't searched for again with spin–orbit coupling, so its gap with that may be too wide."]}, "run_times": {"this_calculation": ["r²SCAN+rVV10 single point with electric field gradients, 3 runs (22 atoms, 72 k-points, spin-polarised): 10 to 12 min each on 16 vCPUs (Intel Xeon), summing to 33 min."]}}